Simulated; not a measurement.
{"formula": "ZrO2", "space_group": "Pca2_1", "property": "point defect", "of": {"defect": "As on Zr's site"}, "method": {"name": "HSE06 supercell at one k-point, with the atoms relaxed from where r²SCAN left them after a search in PBEsol, and corrected for its size, with r²SCAN's changes of energy in a larger supercell of 192 atoms", "program": "VASP 6.6.1, with our DFT code for the band gap and the permittivities, and pydefect 0.10.1 for the correction", "known_error": "Twenty donors' levels were 0.13 eV from measured ones on average, but the eight deeper than 0.1 eV were 0.3 off and the worst 1.2; those tests had no larger supercell and no relaxation in the hybrid. This method failed a later check on impurities of many sorts, though it would have passed without the cases in Ge. It missed 11 of 52 measured levels, and we allowed at most a fifth. With each missed one put at a band edge, it was off by 17% of the gap on average, and a guess of mid-gap by 24%. That leaves out 54 more, which it hadn't settled or hadn't been run for. Of the 33 in hosts other than Ge it missed 2, and was off by 9%, against that guess's 24%."}, "notes": ["Charges from +1 to −1 were calculated, in a supercell of 96 atoms whose images lie 10.6 Å apart. There, at one mean-value k-point, away from Γ, VASP relaxed 21 defect structures with PBEsol, and then, with r²SCAN, the best at each charge that the defect held. A relaxation stops, often at its first step in the second functional, once it is predicted to gain under 4 meV more in the first or 8 meV in the second, and that gain is counted. One that runs out of steps may have up to 50 meV left. The size correction (after Kumagai and Oba) uses a static permittivity of 22 to 28 by axis.", "Only the nearest neighbours are listed, so longer bonds may be left out.", "The remaining notes are on the crystal's structure and ground state.", "The gap in r²SCAN is typically 20 to 30% too narrow, by our tests."], "caution": "Some of these results are doubtful; see the notes after them.", "values": {"host_band_gap_eV": 5.51, "stable_charges": [1, -1], "transition_levels": [{"charges": "+1/-1", "above_valence_band_eV": 2.53, "below_conduction_band_eV": 2.98}]}, "structure": {"cell": {"a": 5.287, "b": 5.073, "c": 5.098}, "sites": [["Zr", "4a", 0.0306, 0.2336, 0], ["O", "4a", 0.1342, 0.4323, 0.3582], ["O", "4a", 0.2294, 0.9637, 0.7512]], "relaxed_in": "r²SCAN", "starting_structure": "a calculated one from the Materials Project"}, "ground_state": {"method": "r²SCAN", "program": "our DFT code", "energy_above_hull_meV_per_atom": 17, "magnetic_order": "none"}, "notes_on_the_results": {"notes": ["VASP then relaxed the perfect cell and four of the defect's structures in HSE06, on the same lattice. The perfect cell's atoms moved by up to 0.02 Å, which gained 0.04 eV, and the defect's structures were given the same moves beforehand. The valence-band top is the perfect cell's highest level, moved by r²SCAN's step from its k-point to the true top. The gap of 5.51 eV is HSE06's by our DFT code on r²SCAN's structure, plus the 0.01 eV by which relaxing widened it at the cell's k-point.", "With r²SCAN, VASP also relaxed the states that are stable or nearly so in a larger supercell, of 192 atoms whose images lie 14.4 Å apart, and corrected them likewise. That changed their energies by +0.04 eV at +1, 0.00 eV at 0 and −0.02 eV at −1. HSE06 wasn't run in that cell, and its energies at those charges are given the same changes.", "As the Fermi level rises through the gap, the defect's charge goes from +1 to −1. (+1/−1) lies 2.53 eV above the valence-band top and 2.98 eV below the conduction-band bottom. It takes more than one electron at once (negative U), and there the charge 0 lies 0.54 eV higher.", "Counting from the valence-band top, the study from r²SCAN's energies, in HSE06's gap of 5.50 eV on r²SCAN's structure, has (+1/−1) at 2.48 eV.", "At a charge of +1, it has 6 O at 1.79 to 2.04 Å, where Zr had 7 O at 2.04 to 2.29 Å (of which 1 O is now 3.03 Å away), and lies 0.3 Å off the site. At a charge of −1, it has 3 O at 1.83 to 1.90 Å, where Zr had 7 O at 2.04 to 2.29 Å (of which 4 O are now 2.52 to 2.81 Å away), and lies 0.4 Å off the site.", "The defect's own relaxation in HSE06 gained 0.03 eV at +1, 0.03 eV at 0 and 0.04 eV at −1.", "HSE06 often makes so wide a gap too narrow, by a few tenths of an eV or, in the widest, by over 2 eV, so levels may lie further from one edge or both than is given, and one just inside the true gap may be missed.", "The functionals r²SCAN, HSE06 and DD-RSH-CAM agree that this defect can turn positive (a donor level) or negative (an acceptor level), and that it is stable at a charge of +1 and −1. A level counts here however deep it is, and needn't dope the crystal. The one level that can be compared is (+1/−1): r²SCAN, HSE06 and DD-RSH-CAM put it 45%, 46% and 50% of the way up their gaps, and differ by 5% of the gap. These results aren't independent: each hybrid starts from r²SCAN's structures and spins and tries no other charge, and r²SCAN takes HSE06's band edges.", "Across a series of dopants on Zr's site in this crystal, r²SCAN, HSE06 and DD-RSH-CAM agree on the trend of the levels that all three give as values. Among 12 dopants, 24 pairs of those levels have the same charges and lie at least 5% of the gap apart in some functional, and all three put 24 of these pairs in the same order. That leaves out any level that one of them doesn't settle, on which they may agree less. On whether a dopant can turn positive, negative, both or neither anywhere in the gap, they agree for 9 of the 10 whose stable charges all three give.", "The remaining notes are on the crystal's structure and ground state.", "The crystal lies 17 meV per atom above another structure of this formula, a measured one (COD 2300296) in space group P2_1/c."]}, "run_times": {"this_property": ["Our DFT code, r²SCAN single point (12 atoms, 72 k-points): 4 s on 4 vCPUs (AMD EPYC).", "Our DFT code, HSE06 single point with band energies (12 atoms, 36 k-points, bands at 8 k-points): 55 s on 16 vCPUs (Intel Xeon).", "Our DFT code, r²SCAN single point with band energies (12 atoms, 128 k-points, bands at 4 k-points): 6 s on 4 vCPUs (AMD EPYC).", "Our DFT code, r²SCAN DFPT Γ-point phonons, permittivity and Born charges with their ground state (12 atoms, 72 k-points, further k-points of its own for the field's response): 13 s on 16 vCPUs (AMD EPYC).", "pydefect, finite-size charge corrections, 31 runs: 2 to 4 s each on 4 vCPUs (AMD EPYC), summing to 79 s.", "Its runs, timed or not, include those on the perfect crystal, and the semilocal search for the defect's structures."]}}